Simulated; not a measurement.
{"formula": "Na5AuSe12", "space_group": "P2_1", "property": "Mössbauer parameters", "of": {"nucleus": "197Au"}, "method": {"name": "r²SCAN+rVV10", "program": "dft", "known_error": "Those of linear gold(I) were 11 to 38% too small, and those of square-planar gold(III) up to 1.9 mm/s off, most of all where the measured one is near zero."}, "notes": ["Spin–orbit coupling is left out, which can move the gradients at and beside Au. In our tests it moved some heavy elements' by next to nothing, and Bi's in Bi₂Se₃ by over half."], "caution": "The crystal's structure or ground state is in some doubt; see the notes after the results.", "structure": {"cell": {"a": 7.142, "b": 16.556, "c": 8.281, "beta": 107.22}, "sites": [["Na", "2a", 0.1224, 0, 0.0967], ["Na", "2a", 0.23, 0.1955, 0.0148], ["Na", "2a", 0.208, 0.7749, 0.3477], ["Na", "2a", 0.2852, 0.5548, 0.5776], ["Na", "2a", 0.3408, 0.3722, 0.2902], ["Au", "2a", 0.2114, 0.7847, 0.8427], ["Se", "2a", 0.003, 0.849, 0.573], ["Se", "2a", 0.0377, 0.6514, 0.7547], ["Se", "2a", 0.0464, 0.5919, 0.227], ["Se", "2a", 0.0933, 0.3553, 0.9405], ["Se", "2a", 0.1516, 0.9759, 0.5502], ["Se", "2a", 0.2323, 0.1793, 0.4845], ["Se", "2a", 0.3152, 0.5872, 0.1163], ["Se", "2a", 0.3548, 0.3891, 0.8313], ["Se", "2a", 0.3915, 0.943, 0.415], ["Se", "2a", 0.3896, 0.9167, 0.9182], ["Se", "2a", 0.4245, 0.7221, 0.1118], ["Se", "2a", 0.4856, 0.2028, 0.36]], "relaxed_in": "r²SCAN+rVV10", "starting_structure": "a measured one from the Crystallography Open Database"}, "values": {"sites": {"Au": {"isomer_shift_mm_per_s": null, "quadrupole_splitting_mm_per_s": 2.3, "Vzz_1e21_V_per_m2": 21.7, "asymmetry": 0.09, "Vzz_axis": "at 89° to its shortest bond (to Se)"}}}, "ground_state": {"method": "r²SCAN+rVV10", "program": "dft", "energy_above_hull_meV_per_atom": 0, "magnetic_order": "none"}, "notes_on_the_results": {"notes": ["The parameters are for atoms at rest. Velocities are for the γ ray of 77.3 keV. The splitting has the sign of eQVzz, for the ground level's tabulated quadrupole moment Q of +547 mb (Stone, IAEA, INDC(NDS)-0833, 2021).", "At Au the isomer shift comes out as +1.38 mm/s.", "By Löwdin's projections in the DFT code, Au's d orbitals hold 9.51 electrons, and dxy + dx²−y² − (dxz + dyz)/2 − dz² is −0.32, with z along the axis of Vzz. These counts move charge from anions to cations, so they compare only between sites with like neighbours, and to about 0.03 electron. A positive imbalance makes Vzz more positive, but uneven p orbitals, which aren't counted, often outweigh it.", "The isomer shift is against a source in Pt, from the density at the nucleus by a straight line that is fitted to the measured shifts of 12 sites. It misses those by nearly a fifth of their range, so the shift isn't given as a value.", "The remaining notes are on the crystal's structure and ground state.", "At its size, the gap in r²SCAN+rVV10 is typically 20 to 40% too narrow, by our tests, and can be under half the real one."]}, "run_times": {"this_property": ["r²SCAN+rVV10 single point with electric field gradients (36 atoms, 48 k-points): 4.8 min on 4 vCPUs (Intel Xeon).", "r²SCAN+rVV10 single point (36 atoms, 48 k-points): 2.0 min on 16 vCPUs (Intel Xeon).", "Together these used 51 vCPU-minutes."]}}